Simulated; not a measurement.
{"formula": "KLiPbCl4", "space_group": "P2_1/m", "property": "refractive index and optical absorption", "method": {"name": "r²SCAN with spin–orbit coupling, by independent particles, with the shift that would give HSE06's gap without the coupling, and without excitons, local fields or phonons", "program": "dft", "known_error": "In our tests it missed 15 measured gaps of compounds of Tl, Pb or Bi by 0.4 eV on average, mostly too low, and eight refractive indices were 4% too high."}, "notes": ["Each transition is smeared by 0.1 eV, which limits how well an onset is placed.", "If this is a halide perovskite, its gap with the coupling is far too narrow: in our tests by 0.5 eV with germanium, and in static cubic cells by 1.1 to 2.1 with tin and 1.5 with lead.", "The remaining notes are on the crystal's structure and ground state.", "Without spin–orbit coupling, the gap in r²SCAN+rVV10 of a halide of Tl or Pb is typically about 10% too narrow.", "With spin–orbit coupling a gap in r²SCAN+rVV10 is usually too narrow, so it needn't be nearer the real one than the gap without."], "values": {"refractive_index_at_long_wavelengths": 1.86, "electronic_permittivity": 3.47, "refractive_index_at_589_nm": 1.92, "refractive_index_at_589_nm_by_polarisation": {"along b": 1.87, "at 30° from a": 1.93, "at 12° from c": 1.96}, "birefringence_at_long_wavelengths": 0.078, "birefringence_at_589_nm": 0.086, "abbe_number": 21, "onset_of_direct_absorption_at_1_per_μm_eV": 4.35, "onset_above_band_gap_eV": 0.05, "onset_of_direct_absorption_at_10_per_μm_eV": 4.4, "direct_absorption_at_589_nm_per_μm": 0, "efficiency_of_an_ideal_solar_cell_0.5_μm_thick_by_direct_absorption_percent": 0.0}, "structure": {"cell": {"a": 6.677, "b": 6.757, "c": 8.473, "beta": 108.54}, "sites": [["K", "2e", 0.2399, 0.25, 0.435], ["Li", "2e", 0.7253, 0.25, 0.807], ["Pb", "2e", 0.272, 0.25, 0.9415], ["Cl", "2e", 0.93, 0.25, 0.6377], ["Cl", "2e", 0.9281, 0.25, 0.0822], ["Cl", "4f", 0.5139, 0.4957, 0.2368]], "relaxed_in": "r²SCAN+rVV10", "starting_structure": "a calculated one from the Alexandria database"}, "ground_state": {"method": "r²SCAN+rVV10", "program": "dft", "energy_above_hull_meV_per_atom": 44, "magnetic_order": "none"}, "notes_on_the_results": {"notes": ["Every transition is moved up by 0.57 eV, which without the coupling would make the least direct gap 5.01 eV, as in HSE06. The coupling narrows r²SCAN's least direct gap by 0.65 eV, to 3.78 eV, which the shift makes 4.35 eV. It narrows r²SCAN's band gap by 0.60 eV, and the same change turns the 4.90 eV in HSE06 into 4.30 eV.", "All polarisations reach 1 per μm together, at 4.35 eV.", "Up to 11 eV, the mean ε₂, smoothed by 0.1 eV, has peaks of 2.8 at 4.6 eV, 3.3 at 5.5 eV, 3.5 at 6.2 eV and 4.4 at 7.1 eV.", "Without the coupling, by the same functional and shift, absorption would reach 1 per μm at 5.01 eV, which is 0.11 eV above its band gap of 4.90 eV; the spread between polarisations would be 0.35 eV; the index at 589 nm would be 1.88; the Abbe number would be 26.5; a film's efficiency would be 0.0%."]}, "run_times": {"this_property": ["r²SCAN single point (14 atoms, 24 k-points): 11 s on 4 vCPUs (Intel Xeon).", "r²SCAN single point (14 atoms, 120 k-points): 11 s on 16 vCPUs (Intel Xeon).", "r²SCAN single point with band energies, 2 runs (14 atoms, 24 k-points): 9 s (bands at 48 k-points) and 23 s (bands at 86 k-points) on 16 vCPUs (Intel Xeon).", "r²SCAN single point with band energies (14 atoms, 24 k-points, bands at 17 k-points): 18 s on 4 vCPUs (Intel Xeon).", "HSE06 single point with band energies (14 atoms, 20 k-points, bands at 11 k-points): 33 s on 16 vCPUs (Intel Xeon).", "r²SCAN+SOC single point with band energies (14 atoms, 24 k-points, with a search for the band edges over many further k-points): 16 s on 16 vCPUs (Intel Xeon).", "r²SCAN+SOC single point with independent-particle optics (14 atoms, 30 k-points, 810-point k-mesh for the optics, 240 bands): 8.6 min on 16 vCPUs (Intel Xeon).", "r²SCAN single point with independent-particle optics (14 atoms, 30 k-points, 810-point k-mesh for the optics, 120 bands): 64 s on 16 vCPUs (Intel Xeon).", "r²SCAN single point with independent-particle optics (14 atoms, 48 k-points, 24-point k-mesh for the optics, 120 bands, k·p interpolation between the k-points): 91 s on 4 vCPUs (Intel Xeon).", "Together these used 3.1 vCPU-hours."]}}